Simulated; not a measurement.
{"reaction": "WOCl4 + H2 → W(O)HCl3 + HCl", "what": "Exchange of Cl in tetrachlorooxotungsten with H2, in the gas", "about": "Each species is calculated as one uncharged molecule in vacuum, in its lowest form found, whatever its form in a real solid, liquid or vapour. Molecules are chosen to fill series, and some have never been made.", "series": ["Exchange of X in W(O)X4 with H2, in the gas", "Exchange of Cl in WOCl4 with a co-reactant, in the gas"], "method": {"program": "The DFT code, in Gaussian basis sets, with all electrons and scalar relativity (X2C).", "structures": "Shapes, conformers and spins were searched with the learned potential OrbMol-v2. The lowest few of each spin were then relaxed in PBE0-D3(BJ), which also gave the harmonic vibrations. That used x2c-TZVPPall on C and H, and the energies' basis on other atoms.", "energies": "Single points on those structures, each with a search for lower electronic states, in x2c-TZVPPall (quadruple zeta from K on) with added diffuse functions, and with no counterpoise correction. Open shells are unrestricted, and so is a singlet where that lowers it. Each species has the spin that is lowest in ωB97M-V, which is the main method. ωB97M(2) is a double hybrid.", "CCSD(T)": "On restricted Hartree–Fock orbitals, in x2c-TZVPPall, plus MP2's change on going to x2c-QZVPPall with added diffuse functions. Hf to Hg instead have cc-pwCVTZ-PP and cc-pwCVQZ-PP, with core potentials. The valence is correlated, with any shells just under it, and the rest is frozen. It isn't extrapolated to a complete basis.", "thermal_terms": "An ideal gas at 1 bar, of rigid rotors with PBE0-D3(BJ)'s unscaled harmonic vibrations. The entropy of modes under about 100 cm⁻¹ is damped by Grimme's formula. Only one conformer counts, so entropies and free energies of floppy molecules are rough. All the methods share these terms, and the spin–orbit shift.", "charges_and_bond_orders": "Intrinsic charges and spin populations come from the DFT code's own form of intrinsic atomic orbitals, and bond orders are Wiberg–Mayer indices in similar orbitals.", "spin_orbit_coupling": "Its shift is that of self-consistent two-component PBE0, in a triple-zeta basis with spin–orbit core potentials on heavy atoms. A light degenerate radical has its first-order lowering instead, and a free F, Cl or Br atom has its hydride's shift plus that lowering (an atom's from the DFT code's built-in PBE atom)."}, "check_against_measurements": "This reaction counts as unchecked, as the check had too few cases like it. On 30 measured exchange enthalpies (nearly all the mean, per ligand, of replacing all of a centre's halides, methyls or hydrides with HF or water), ωB97M-V is off by a mean of 5 kJ/mol (11%), and passes the marks that were set beforehand.", "check_of_the_search": "Of 139 random reactions that were searched again, with 2.5 times the effort and other random starts, 0 of 263 species and 2 of 32 saddles came out over 4 kJ/mol lower. The largest fall in a barrier was 41 kJ/mol (13%). The reaction enthalpies moved by a mean of 0.1 kJ/mol (0.04%). That leaves out 1 whose repeat hadn't ended.", "products_less_reactants": {"enthalpy_at_298_K_kJ_per_mol": {"ωB97M-V": 58.0, "PBE0-D3(BJ)": 63.8, "r²SCAN-D4": 77.4, "ωB97M(2)": 66.3, "CCSD(T)": 63.8}, "agreement": "The 5 values agree on its sign. They span 19 kJ/mol, or 33% of ωB97M-V's.", "its_parts_kJ_per_mol": {"ωB97M-V electronic energy": 53.0, "spin–orbit shift": -0.5, "PBE0-D3(BJ) zero-point energy": 9.0, "heating to 298 K": -3.4}, "PBE0-D3(BJ)_entropy_at_298_K_J_per_mol_K": 42, "ωB97M-V_Gibbs_energy_at_1_bar_kJ_per_mol": {"298 K": 45, "500 K": 37, "700 K": 30}, "D3(BJ)_dispersion's_part_of_PBE0's_value_kJ_per_mol": 5.9}, "barrier": {"path": "One step, in the reactant's spin, in which one molecule of the co-reactant binds to the centre, and passes a hydrogen to the leaving ligand's donor atom. No other mechanism was searched, and one may be faster.", "search": "It's the lowest found in 16 tries with the learned potential OrbMol-v2, refined in PBE0-D3(BJ). It was followed downhill to both sides in PBE0-D3(BJ) too.", "check_against_measurements": "This kind of step is unchecked, as the check had no such case. A check on 9 measured activation energies (of β-hydride elimination from alkyls of B, Al and Ga, and of the decay of SiH4, Si2H6 and GeH4) missed its marks, as only 5 gave a saddle in PBE0. With ωB97M-V added for such saddles, 9 of the same cases give one, and ωB97M-V is off by a mean of 10 kJ/mol (6.3%), and most on Si2H6, whose saddle lies under its products. Its changes between like molecules are 83% off, and too few are clear for a verdict.", "from_the_separate_reactants_to_the_saddle_without_tunnelling": {"enthalpy_at_298_K_kJ_per_mol": {"ωB97M-V": 158.4, "PBE0-D3(BJ)": 143.3, "r²SCAN-D4": 147.5, "ωB97M(2)": 155.3, "CCSD(T)": 156.2}, "agreement": "The 5 values agree on its sign. They span 15 kJ/mol, or 10% of ωB97M-V's.", "its_parts_kJ_per_mol": {"ωB97M-V electronic energy": 156.0, "spin–orbit shift": 0.3, "PBE0-D3(BJ) zero-point energy": 10.1, "heating to 298 K": -7.9}, "PBE0-D3(BJ)_entropy_at_298_K_J_per_mol_K": -107, "ωB97M-V_Gibbs_energy_at_1_bar_kJ_per_mol": {"298 K": 190, "500 K": 214, "700 K": 238}, "D3(BJ)_dispersion's_part_of_PBE0's_value_kJ_per_mol": -5.7}, "saddle_in_PBE0-D3(BJ)": {"imaginary_wavenumber_cm⁻¹": 280, "breaking": [{"bond": "H–H", "length_Å": 1.034, "order": 0.3}, {"bond": "W–Cl", "length_Å": 2.668, "order": 0.4}], "forming": [{"bond": "Cl–H", "length_Å": 1.485, "order": 0.51}, {"bond": "W–H", "length_Å": 1.789, "order": 0.49}], "moving_hydrogen's_intrinsic_charge_e": 0.19, "centre's_intrinsic_charge_e": 1.42, "atoms_Å": "W 0.000 0.000 0.000; O -0.545 -1.136 1.115; Cl -2.350 0.306 -1.225; Cl 0.309 -1.128 -1.918; Cl 2.138 -0.163 0.712; Cl 0.471 2.266 -0.360; H -1.231 0.978 0.854; H -1.922 0.818 0.102"}}, "rates": {"method": "Transition-state theory for this one path, with no tunnelling or recrossing, for a free precursor molecule in 100 Pa of the co-reactant. It's capped where the step or its reverse would outrun the collisions of hard spheres 5 Å across. It's the forward rate alone, in the high-pressure limit, so a small molecule at a reactor's pressure can be far slower, and a surface far faster. The rates aren't checked against measurements, and an error of 10 kJ/mol changes one 8-fold at 300 °C. The methods share their entropies, whose error can be tenfold too, and isn't in the spread.", "200 °C": {"log10_of_the_rate_per_s": {"ωB97M-V": -13.2, "PBE0-D3(BJ)": -11.6, "r²SCAN-D4": -12.0, "ωB97M(2)": -12.9, "CCSD(T)": -13.0}, "spread_across_methods_in_powers_of_ten": 1.7, "in_ωB97M-V": {"set_by": "the saddle", "ΔH_kJ_per_mol": 155, "log10_of_the_prefactor_of_exp(−ΔH/RT)_per_s": 3.9}}, "300 °C": {"log10_of_the_rate_per_s": {"ωB97M-V": -10.2, "PBE0-D3(BJ)": -8.8, "r²SCAN-D4": -9.2, "ωB97M(2)": -9.9, "CCSD(T)": -10.0}, "spread_across_methods_in_powers_of_ten": 1.4, "in_ωB97M-V": {"set_by": "the saddle", "ΔH_kJ_per_mol": 154, "log10_of_the_prefactor_of_exp(−ΔH/RT)_per_s": 3.9}}, "400 °C": {"log10_of_the_rate_per_s": {"ωB97M-V": -8.0, "PBE0-D3(BJ)": -6.9, "r²SCAN-D4": -7.2, "ωB97M(2)": -7.8, "CCSD(T)": -7.9}, "spread_across_methods_in_powers_of_ten": 1.2, "in_ωB97M-V": {"set_by": "the saddle", "ΔH_kJ_per_mol": 154, "log10_of_the_prefactor_of_exp(−ΔH/RT)_per_s": 3.9}}}, "species": [{"species": "WOCl4", "name": "tetrachlorooxotungsten", "formula": "Cl4OW", "spin": "singlet", "starts_relaxed": {"by the learned potential": 16, "by DFT, until clearly higher": 3}, "in_PBE0-D3(BJ)": {"bonds_to_the_centre": [{"ligand": "O", "count": 1, "distances_Å": {"W–O": 1.662}, "bond_order": 1.98, "relaxed_force_constant_N_per_m": 1019, "ligand's_intrinsic_charge_e": -0.4}, {"ligand": "Cl", "count": 4, "distances_Å": {"W–Cl": 2.281}, "bond_order": 0.89, "relaxed_force_constant_N_per_m": 235, "ligand's_intrinsic_charge_e": -0.28}], "angles_degrees": {"Cl–W–Cl": [87, 152], "Cl–W–O": [104]}, "centre's_charge_e": {"intrinsic": 1.54, "Bader": 2.67}, "dipole_moment_D": 0.58, "highest_filled_level_eV": -8.94, "orbital_gap_eV": 4.01, "zero_point_energy_kJ_per_mol": 23.2, "entropy_at_298_K_J_per_mol_K": 383, "strongest_harmonic_infrared_bands_[cm⁻¹,km/mol]": [[154, 31], [264, 3], [391, 299], [411, 6], [1092, 89]], "atoms_Å": "W 0.000 0.000 0.000; O -0.677 -0.722 1.335; Cl -1.793 0.533 -1.306; Cl 0.365 -1.734 -1.436; Cl 2.242 -0.050 0.422; Cl 0.086 2.213 0.551"}}, {"species": "H2", "name": "hydrogen", "formula": "H2", "smiles": "[H][H]", "spin": "singlet"}, {"species": "W(O)HCl3", "name": "trichlorohydridooxotungsten", "formula": "HCl3OW", "spin": "singlet", "starts_relaxed": {"by the learned potential": 16, "by DFT, until clearly higher": 3}, "in_PBE0-D3(BJ)": {"bonds_to_the_centre": [{"ligand": "O", "count": 1, "distances_Å": {"W–O": 1.667}, "bond_order": 1.96, "relaxed_force_constant_N_per_m": 998, "ligand's_intrinsic_charge_e": -0.44}, {"ligand": "H", "count": 1, "distances_Å": {"W–H": 1.689}, "bond_order": 0.76, "relaxed_force_constant_N_per_m": 247, "ligand's_intrinsic_charge_e": -0.15}, {"ligand": "Cl", "count": 2, "distances_Å": {"W–Cl": 2.264}, "bond_order": 0.94, "relaxed_force_constant_N_per_m": 257, "ligand's_intrinsic_charge_e": -0.26}, {"ligand": "Cl", "count": 1, "distances_Å": {"W–Cl": 2.279}, "bond_order": 0.86, "relaxed_force_constant_N_per_m": 250, "ligand's_intrinsic_charge_e": -0.32}], "angles_degrees": {"Cl–W–Cl": [94, 147], "Cl–W–H": [76, 137], "Cl–W–O": [102, 117], "H–W–O": [106]}, "centre's_charge_e": {"intrinsic": 1.45, "Bader": 2.52}, "dipole_moment_D": 0.76, "highest_filled_level_eV": -8.77, "orbital_gap_eV": 4.42, "zero_point_energy_kJ_per_mol": 40.6, "entropy_at_298_K_J_per_mol_K": 369, "strongest_harmonic_infrared_bands_[cm⁻¹,km/mol]": [[363, 55], [392, 161], [951, 18], [1088, 107], [2076, 52]], "atoms_Å": "W 0.000 0.000 0.000; O -0.080 0.072 1.664; H 1.247 -1.083 -0.350; Cl -1.084 -1.934 -0.454; Cl 1.759 1.348 -0.461; Cl -1.479 1.279 -1.170"}}, {"species": "HCl", "name": "hydrogen chloride", "formula": "HCl", "smiles": "Cl", "spin": "singlet"}], "run_times": ["search over shapes, conformers and spins, with the learned potential OrbMol-v2, 4 runs (2 to 6 atoms): 9 to 18 s each on 4 vCPUs (AMD EPYC).", "PBE0-D3(BJ) relaxations and vibrations, in the DFT code, 4 runs (2 to 6 atoms): 3 to 598 s each on 4 vCPUs (AMD EPYC).", "single points in four functionals, with PBE0's charges and bond orders, in the DFT code, 4 runs (2 to 6 atoms): 8 to 90 s each on 4 vCPUs (AMD EPYC).", "PBE0 single points without and with spin–orbit coupling, in the DFT code, 5 runs (2 to 8 atoms): 3 to 12 s each on 4 vCPUs (AMD EPYC).", "CCSD(T) in a triple-zeta basis, and MP2 in a quadruple-zeta one, in the DFT code, 3 runs (6 to 8 atoms): 27 to 65 s each on 16 vCPUs (AMD EPYC).", "CCSD(T) in a triple-zeta basis, and MP2 in a quadruple-zeta one, in the DFT code, 2 runs (2 atoms): 3 s each on 4 vCPUs (AMD EPYC).", "search for the saddle point, with the learned potential OrbMol-v2 (8 atoms): 97 s on 4 vCPUs (AMD EPYC).", "PBE0-D3(BJ) saddle search and vibrations, in the DFT code (8 atoms): 400 s on 8 vCPUs (AMD EPYC).", "single points in four functionals, with PBE0's charges and bond orders, in the DFT code (8 atoms): 57 s on 8 vCPUs (AMD EPYC)."]}